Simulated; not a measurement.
{"property": "XPS core-level shifts at a defect", "host": "silicon", "formula": "Si", "space_group": "Fd-3m", "defect": "N on a site of Si next to an interstitial Ni", "symbol": "N_Si–Ni_i(+1)", "charge": 1, "series": ["Core-level shifts of N in silicon", "Core-level shifts of the host's atoms around a guest on a site of Si next to an interstitial Ni in silicon"], "method": "Every value is calculated by DFT, and not measured, in the plane-wave PAW program VASP 6.6.1. The cell has 216 sites, on a lattice from r²SCAN in our DFT code, with one mean-value k-point, a cutoff of 410 eV, a finer grid for the density than usual and the PAW files N, Ni and Si_GW. The start is the lowest state of this charge in an earlier search of many sites, shapes and spins, in r²SCAN and HSE06. Its relaxation is in the meta-GGA r²SCAN, as a closed shell. That state's bonds, charges and core levels are used to choose at most three atoms, within 5.5 Å of the defect. On that structure, r²SCAN, the screened hybrid HSE06 and the GGA PBEsol give each one's binding energy as the difference of two total energies (ΔSCF), without and with a whole core hole. Its electron leaves the cell, the valence electrons relax, and the atoms and the other core electrons are held. The hole has no spin, and there is no spin–orbit coupling. Such an energy holds a constant of the PAW file, so only its shift is given, from a reference in the same supercell. Our own code aligns each cell with the perfect one by its far atoms' core levels, and takes out the potential of a charged defect's images, as Kumagai and Oba's point charges (Phys. Rev. B 89, 195205) in the crystal's calculated static permittivity. The warm-ups start from neutral atoms' density, which in a charged cell draws a harmless warning from VASP's mixer (BRMIX).", "definitions": "A positive shift is to a higher binding energy. It's that between two peaks of one sample, with one Fermi level, in the limit of few defects. A defect that moves the Fermi level also moves all the peaks together, which isn't counted. A charged defect's own potential is counted, with no screening by free carriers or by a nearby defect of the other sign. The initial-state part is from the Kohn–Sham core level in the ground state, and the screening part is the rest, which is negative where the electrons screen the hole better than at the reference. The final state is the one that an SCF with a closed shell reached, and there are no satellites, widths or intensities. Few atoms lie beside a dilute defect, so a shift doesn't show that its peak could be seen. A small v is a vacancy.", "lab_check": "This method missed its lab check, whose mark was a mean miss of 25%. On 36 shifts of a host's atom with one or two known bonds changed, r²SCAN's mean miss was 0.63 eV, or 56% of the measured shifts' mean size (59% in HSE06 and 52% in PBEsol). Of the 34 that were measured at 0.3 eV or more, it gave 33 the right sign and 1 almost no shift, but it gave the smaller shift of Si–H in silicon the wrong sign. All are lines of O, C, Si, Ge or As, so no metal's line was checked, and none was measured at a lone defect in a bulk crystal. They are of the same bond at a surface, at an interface or in a film, where its strain, screening and charge differ. Our shift was too large in 13 of the 14 where our defect was charged (mostly O–H), and too small in 15 of the 22 where it was neutral. On 6 shifts between two forms of a guest, mostly in heavily doped or implanted samples, r²SCAN's mean miss was 2.55 eV (89%), with every sign right. Most of that miss is from two shifts in SiO₂ between forms of opposite charge, which it made about 2.5 times too large.", "known_error": "In our tests in r²SCAN, a cell about twice as large moved 35 shifts at 16 charged defects by a mean 0.02 eV (1.5% of their mean size) and at most 0.08, and 12 shifts at 6 neutral ones by a mean 0.04 eV (6%) and at most 0.15, at a deep defect in silicon. A cutoff of 600 eV with harder PAW files for the light elements moved 20 shifts by a mean 0.01 eV (0.7%). Like atoms' core levels in the perfect cells differ by up to 0.04 eV, and mostly by under 0.01, so a shift of under 0.1 eV means little. Searching 61 defects again, with three times the random moves, found a lower state at 7 of their 183 stable charges (4%).", "notes": ["With one k-point, atoms that should be alike beside a deep defect in silicon can differ in their places and shifts, and the most shifted of them is the one given. ", "In our tests on a few gas molecules, the frozen core of this PAW file for Si made Si 2p shifts about 10% larger than all-electron ΔSCF's in PySCF with bonds to F or Cl, and about 20% with bonds to O."], "lines": [{"line": "Ni 2p", "atom": "Ni1", "which": "the defect's own Ni", "neighbours_in_r²SCAN": "1 N at 1.93 Å and 5 Si at 2.19 to 2.80 Å", "against": "the line of Ni_i(0) in the same crystal", "no_value": {"r²SCAN": "With the core hole, the far atoms feel about half of the usual charge or less, by a rough test of ours. So unless a filled defect level is only polarised, the valence band may have given the defect much of an electron, leaving a hole spread over the cell, whose energy this cell can't give."}}, {"line": "N 1s", "atom": "N2", "which": "the defect's own N", "neighbours_in_r²SCAN": "3 Si at 1.88 to 1.93 Å and 1 Ni at 1.93 Å", "against": "the line of N_Si(-1) in the same crystal", "note": "With the hole the lowest empty level lies only 0.17 eV in r²SCAN above the highest filled one, at this k-point, and the far atoms feel only part of the charge that they do of a hole in the perfect crystal (62% in r²SCAN). So some charge may have fallen towards that hole, or another final state may lie close by, and this shift is less sure.", "shift_eV": {"r²SCAN": 1.46, "HSE06": 1.58}, "no_value": {"PBEsol": "With the core hole, the far atoms feel about half of the usual charge or less, by a rough test of ours. So unless a filled defect level is only polarised, the valence band may have given the defect much of an electron, leaving a hole spread over the cell, whose energy this cell can't give."}, "agreement_between_methods": "The two methods agree on the sign. They span 0.12 eV, or 8% of their mean size.", "parts_in_r²SCAN_eV": {"initial_state": 1.73, "screening": -0.27}, "alignment_and_images_included_in_r²SCAN_eV": 0.45, "reference_sites_in_r²SCAN": [{"neighbours": "3 Si at 1.83 Å"}]}, {"line": "Si 2p", "atom": "Si4", "which": "the Si whose bonds the defect changes most, or one of several such, which is on or near a site of its own, 1.9 Å from the nearest part of the defect", "neighbours_in_r²SCAN": "1 N at 1.93 Å, 3 Si at 2.36 to 2.45 Å and 1 Ni at 2.42 Å", "against": "the line of Si in the perfect crystal", "shift_eV": {"r²SCAN": 1.29, "HSE06": 1.37, "PBEsol": 1.17}, "agreement_between_methods": "The three methods agree on the sign. They span 0.20 eV, or 16% of their mean size.", "parts_in_r²SCAN_eV": {"initial_state": 1.25, "screening": 0.04}, "alignment_and_images_included_in_r²SCAN_eV": 0.21, "reference_sites_in_r²SCAN": [{"neighbours": "4 Si at 2.36 Å"}]}], "structure_in_r²SCAN": {"shape": "One Ni lies between the sites, with 1 N at 1.93 Å and 6 Si at 2.19 to 2.82 Å. One N lies 0.56 Å from a 4-fold site of Si, with 3 Si at 1.88 to 1.93 Å and 1 Ni at 1.93 Å. Those two atoms are 1.93 Å apart.", "largest_force_eV_per_Å": 0.02, "triplet_above_the_closed_shell_at_this_structure_and_k_point_eV": 0.58, "nearest_and_most_shifted_atoms": {"columns": "atom, x, y and z (Å from the defect's middle), and initial-state shift (eV; N 1s, Ni 2p and Si 2p) from its own site in the perfect crystal, or for one of the defect's own atoms from its reference", "rows": ["Ni1 0.117 0.684 -0.670 +0.96", "N2 -0.117 -0.684 0.670 +1.73", "Si3 -1.512 -1.578 1.564 +1.20", "Si4 0.802 -1.634 -0.737 +1.25", "Si5 0.802 0.724 1.626 +1.25", "Si6 -1.970 1.143 -1.156 +0.61", "Si7 -0.403 2.406 -2.424 +0.44", "Si8 2.207 2.257 0.319 +0.47", "Si9 2.207 -0.333 -2.270 +0.47", "Si10 0.938 3.737 -1.018 +0.35", "Si11 0.940 1.003 -3.753 +0.34", "Si12 -0.383 -3.054 3.041 +0.19", "Si13 2.303 -3.072 0.384 +0.19", "Si14 2.304 -0.398 3.061 +0.19", "Si15 3.673 1.010 -1.023 +0.19", "Si16 -3.040 -0.331 2.964 +0.35", "Si17 -1.841 3.754 -3.766 +0.49"]}, "references": {"N_Si(-1)": "One N lies 0.76 Å from a 4-fold site of Si, with 3 Si at 1.83 Å.", "Ni_i(0)": "One Ni lies between the sites, with 6 Si at 2.29 to 2.35 Å."}, "primitive_cell_Å": ["0.0000 2.7221 -2.7221", "-2.7221 -2.7221 0.0000", "0.0000 2.7221 2.7221"], "supercell_matrix": [[-3, -6, -3], [-3, 0, 3], [-3, 0, -3]], "nearest_image_Å": 16.3}, "run_times": ["r²SCAN relaxation in VASP, with core levels and a triplet's single point, 3 runs (216 to 217 atoms): 1,861 to 4,346 s each on 16 vCPUs (AMD EPYC).", "r²SCAN relaxation of the perfect cell in VASP, with core levels (216 atoms): 643 s on 16 vCPUs (AMD EPYC).", "r²SCAN single point in VASP, and its Bader charges in critic2 (216 atoms): 1,472 s on 16 vCPUs (AMD EPYC).", "r²SCAN single points without a core hole and with each, in VASP, from a semilocal warm-up, 4 runs (216 to 217 atoms): 660 to 4,073 s each on 16 vCPUs (AMD EPYC, Intel Xeon).", "HSE06 single point without a core hole, in VASP, from a semilocal warm-up, 3 runs (216 to 217 atoms): 1,165 to 2,657 s each on 16 vCPUs (AMD EPYC, Intel Xeon).", "HSE06 single point with a core hole, in VASP, from a semilocal warm-up, 4 runs (216 to 217 atoms): 1,392 to 3,308 s each on 16 vCPUs (AMD EPYC).", "PBEsol single points without a core hole and with each, in VASP, from a semilocal warm-up, 3 runs (216 to 217 atoms): 422 to 2,763 s each on 16 vCPUs (AMD EPYC).", "PBEsol single point without a core hole, in VASP, from a semilocal warm-up (216 atoms): 143 s on 16 vCPUs (Intel Xeon)."]}